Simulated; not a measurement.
{"formula": "TlYTe2", "space_group": "R-3m", "property": "lattice thermal conductivity", "of": {"temperature_K": 300}, "method": {"name": "the phonons' Boltzmann equation with three-phonon, four-phonon and isotope scattering, and wave-like tunnelling between branches, on forces from r²SCAN+rVV10", "program": "The DFT code, phono3py 4.13 and FourPhonon 1.3, with our own scripts for the force constants", "known_error": "In our test of r²SCAN near 300 K on 44 crystals that are bonded in three dimensions, it lay typically 13% above single crystals' measured values and 50% above polycrystals', and one in ten was off by a factor of 2."}, "notes": ["The crystal is taken as perfectly ordered, and any mixing of its elements on one kind of site, as in a solid solution, would usually lower the conductivity, and greatly if their masses differ widely.", "The conductivity is a mean over directions, for the perfect lattice as it is at 0 K, whether or not that survives to this temperature.", "The force constants were fitted to the forces in 108 randomly displaced supercells, with Born charges found by perturbation theory with r²SCAN.", "The strongest bonds set the cubic forces' share, which says little of a loosely held atom.", "The carriers' medians are weighted by the heat that each mode carries, and that of the free path needn't be the product of the other two. These medians follow whichever modes still carry the heat, so more scattering can raise them.", "Branches are counted from the lowest at each wavevector.", "The phonons' mesh has 3,969 wavevectors, and a listed mode's share of the heat is that of all its equivalent wavevectors together. The modes nearest Γ also stand for the longer waves that the mesh misses, so their shares, and those of the lowest frequencies, depend on the mesh. The four-phonon rates are sampled at random, so the lifetime and share of a mode that is scattered mostly that way can be far off.", "Tunnelling between branches is in the conductivity, and is left out of the shares of the heat and of the medians.", "Wavevectors q are in the reciprocal axes of the conventional cell.", "The vibrations are calculated without spin–orbit coupling, which can shift them with such heavy atoms.", "The remaining notes are on the crystal's structure and ground state.", "Without spin–orbit coupling, a narrow gap in r²SCAN+rVV10 of a compound of Sb, Te, Hg or Tl can be too wide as well as too narrow.", "With spin–orbit coupling a gap in r²SCAN+rVV10 is usually too narrow, so it needn't be nearer the real one than the gap without."], "structure": {"cell": {"a": 4.414, "c": 24.259}, "sites": [["Tl", "3a", 0, 0, 0], ["Y", "3b", 0, 0, 0.5], ["Te", "6c", 0, 0, 0.2386]], "relaxed_in": "r²SCAN+rVV10", "starting_structure": "a calculated one from the Materials Project"}, "values": {"conductivity_W_per_m_K": 1.4, "conductivity_by_axis_W_per_m_K": {"a": 1.4, "b": 1.4, "c": 1.3}, "isotopically_pure_conductivity_W_per_m_K": 1.4, "conductivity_in_100_nm_grains_W_per_m_K": 0.99, "conductivity_by_axis_within_one_100_nm_grain_W_per_m_K": {"a": 1.1, "b": 1.1, "c": 0.74}, "frequency_below_which_heat_is_carried_in_100_nm_grains_cm-1": {"50%": 35, "90%": 148}, "percent_of_heat_by_the_lowest_three_branches_in_100_nm_grains": 61, "lattice_thermal_diffusivity_mm2_per_s": 1.1, "isochoric_heat_capacity_MJ_per_m3_K": 1.19, "heat_carriers": {"median_free_path_nm": 15, "median_speed_km_per_s": 1.6, "median_lifetime_ps": 9.1, "percent_of_heat_capacity_that_carries_half_the_heat": 1.6}, "frequency_below_which_heat_is_carried_cm-1": {"50%": 28, "90%": 144}, "percent_of_heat_by_frequency_cm-1": {"0 to 20": 37, "20 to 40": 31, "40 to 60": 6, "60 to 80": 10, "80 to 100": 3, "100 to 120": 0, "120 to 140": 2, "140 to 160": 8, "over 160": 4}, "percent_of_heat_by_branch": {"1": 30, "2": 24, "3": 17, "4": 3, "5": 6, "6": 5, "7 to 12": 15}, "modes_that_carry_the_most_heat": [{"branch": 2, "at": "q = (1/21, 0, 1/3)", "equivalent_wavevectors": 6, "frequency_cm-1": 10, "speed_km_per_s": 1.9, "lifetime_ps": 210, "percent_of_heat": 4.3}, {"branch": 1, "at": "q = (0, 1/21, 1/3)", "equivalent_wavevectors": 6, "frequency_cm-1": 10, "speed_km_per_s": 1.6, "lifetime_ps": 260, "percent_of_heat": 4.2}, {"branch": 3, "at": "q = (1/21, 0, 0)", "equivalent_wavevectors": 6, "frequency_cm-1": 13, "speed_km_per_s": 3.3, "lifetime_ps": 54, "percent_of_heat": 3.6}, {"branch": 3, "at": "q = (0, 0, 1/3)", "equivalent_wavevectors": 2, "frequency_cm-1": 14, "speed_km_per_s": 3.0, "lifetime_ps": 160, "percent_of_heat": 3.5}, {"branch": 2, "at": "q = (1/21, 0, 0)", "equivalent_wavevectors": 6, "frequency_cm-1": 8, "speed_km_per_s": 2.1, "lifetime_ps": 80, "percent_of_heat": 2.1}, {"branch": 2, "at": "q = (1/21, 1/21, 1/3)", "equivalent_wavevectors": 12, "frequency_cm-1": 15, "speed_km_per_s": 2.1, "lifetime_ps": 42, "percent_of_heat": 1.7}, {"branch": 1, "at": "q = (1/21, 0, 1/3)", "equivalent_wavevectors": 6, "frequency_cm-1": 9, "speed_km_per_s": 1.5, "lifetime_ps": 120, "percent_of_heat": 1.6}, {"branch": 3, "at": "q = (0, 1/21, 1/3)", "equivalent_wavevectors": 6, "frequency_cm-1": 18, "speed_km_per_s": 2.9, "lifetime_ps": 27, "percent_of_heat": 1.3}], "heat_capacity_weighted_anharmonic_linewidth_percent_of_frequency": 2.9, "cubic_forces_at_classical_thermal_displacements_percent_of_harmonic": 22, "four_phonon_percent_of_heat_carrying_phonons_scattering": 17, "tunnelling_percent_of_conductivity": 6}, "ground_state": {"method": "r²SCAN+rVV10", "program": "dft", "energy_above_hull_meV_per_atom": 0, "magnetic_order": "none"}, "notes_on_the_results": {"notes": ["The conductivity would be 22% higher without four-phonon scattering, and 2% lower in the relaxation-time approximation.", "Our own correction for the longest sound waves, which phono3py's mesh samples poorly, gives 9% of the conductivity.", "The grains' walls are taken to scatter every phonon. The conductivity in grains includes 0.07 W/(m K) of tunnelling, which was calculated again with the walls' scattering added to the modes' widths. The values by axis within one grain include tunnelling.", "Tunnelling isn't calculated again for the mean values without four-phonon scattering and with one isotope of each element, but is held at 0.08 W/(m K).", "By the fitted force constants, the lowest optical mode at Γ is 46 cm⁻¹, moving the atoms mostly perpendicular to c, with 63% of its kinetic energy on Tl, 25% on Te and 12% on Y; and the lowest mode of the waves that double the cell, at q = (0, 1/2, 1), is 32 cm⁻¹, moving the atoms mostly perpendicular to c, with 84% of its kinetic energy on Tl and 13% on Te. Under 40 cm⁻¹ the fit can be off by tens of cm⁻¹, and can hide a weak instability. A mode can be low because its atoms are heavy, so these shares needn't show which atom is held most loosely.", "A separate calculation of its harmonic spectrum, by frozen waves, found no imaginary mode at its own wavevectors."]}, "run_times": {"this_property": ["Drawing of randomly displaced supercells: 1 s on 4 vCPUs (AMD EPYC).", "r²SCAN+rVV10 single point, 58 runs: from 6 s (28 atoms, 2×2×2 k-mesh) to 27 s (32 atoms, 18 k-points) on 16 vCPUs (AMD EPYC), summing to 12 min.", "r²SCAN+rVV10 single point, 54 runs: from 11 s (16 atoms, 12 k-points) to 43 s (20 atoms, 12 k-points) on 4 vCPUs (AMD EPYC), summing to 19 min.", "r²SCAN DFPT permittivity and Born charges with their ground state (4 atoms, 108 k-points, further k-points of its own for the field's response): 50 s on 4 vCPUs (AMD EPYC).", "phono3py and FourPhonon, phonon Boltzmann transport with three-phonon scattering and randomly sampled four-phonon processes, after a fit of force constants to given forces (4 atoms, 3,969 three-phonon q-points): 4.2 min on 16 vCPUs (Intel Xeon).", "Together these used 5.7 vCPU-hours."]}}